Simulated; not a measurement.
{"formula": "KNa2FeO3", "space_group": "Pnma", "property": "electric field gradients and quadrupole couplings", "method": {"name": "r²SCAN+U (U = 2.5 eV on Fe)", "program": "dft", "known_error": "In our tests on 74 crystals, none a known magnet or with a U, 83 quadrupole couplings lay typically 10% from the measured ones, but small ones can be far off, and in four salts with nearly degenerate d orbitals Fe's Mössbauer splittings were mostly 1.6 to 3 times too large."}, "notes": ["The gradients are for atoms at rest. Vzz is the tensor's principal value of largest size. A coupling is the size of eQVzz/h, for the isotope's tabulated quadrupole moment Q (Stone, IAEA, INDC(NDS)-0833, 2021). A site's number counts its element's sites in the structure's order.", "The gradients are those of the magnetic state, whose order, uneven filling of the orbitals or slight distortion can give a site a gradient or an asymmetry that the structure's symmetry forbids. Where it makes a site's atoms differ, the largest is given. An NQR line leaves out the hyperfine field of that order, which would split it.", "The remaining notes are on the crystal's structure and ground state.", "In our tests on oxides, the gap in r²SCAN with a U missed measured ones by 0.5 eV on average, and was about as often too wide as too narrow.", "r²SCAN+U can choose the wrong magnetic order, or give one to a crystal that really has none."], "values": {"sites": {"K": {"Vzz_1e21_V_per_m2": -3.42, "asymmetry": 0.11, "isotope": "39K", "quadrupole_coupling_size_MHz": 4.98, "highest_NQR_line_MHz": 2.5}, "Na": {"Vzz_1e21_V_per_m2": 1.22, "asymmetry": 0.5, "Vzz_axis": "at 80° to its shortest bond (to O)", "isotope": "23Na", "quadrupole_coupling_size_MHz": 3.06, "highest_NQR_line_MHz": 1.59}, "Fe": {"Vzz_1e21_V_per_m2": -6.89, "asymmetry": 0.1}, "O1": {"Vzz_1e21_V_per_m2": 5.62, "asymmetry": 0.19, "isotope": "17O", "quadrupole_coupling_size_MHz": 3.48, "highest_NQR_line_MHz": 1.04}, "O2": {"Vzz_1e21_V_per_m2": 2.2, "asymmetry": 0.2, "isotope": "17O", "quadrupole_coupling_size_MHz": 1.36, "highest_NQR_line_MHz": 0.405}, "O3": {"Vzz_1e21_V_per_m2": 1.82, "asymmetry": 0.05, "isotope": "17O", "quadrupole_coupling_size_MHz": 1.13, "highest_NQR_line_MHz": 0.337}}}, "structure": {"cell": {"a": 6.525, "b": 6.216, "c": 10.149}, "sites": [["K", "4c", 0.1616, 0.25, 0.4649], ["Na", "8d", 0.0104, 0.0088, 0.7691], ["Fe", "4c", 0.1691, 0.25, 0.0106], ["O", "4a", 0, 0, 0], ["O", "4c", 0.282, 0.25, 0.1785], ["O", "4c", 0.3361, 0.25, 0.8624]], "relaxed_in": "r²SCAN+U (U = 2.5 eV on Fe)", "starting_structure": "a measured one from the Crystallography Open Database"}, "ground_state": {"method": "r²SCAN+U", "program": "dft", "energy_above_hull_meV_per_atom": 0, "magnetic_order": "antiferromagnetic"}, "run_times": {"this_property": ["r²SCAN+U single point with electric field gradients (28 atoms, 90 k-points, spin-polarised): 47 s on 16 vCPUs (AMD EPYC)."]}}